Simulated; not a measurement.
{"formula": "RuSn2", "space_group": "I4/mcm", "property": "electron–phonon coupling and superconductivity", "method": {"name": "Harmonic phonons and their coupling to the electrons by linear response in PBEsol, with spin–orbit coupling, and then the isotropic Eliashberg equations, with an assumed μ* of 0.13, the conventional value (arXiv:cond-mat/9604124), which we take at the phonons' root mean square energy", "program": "dft", "known_error": "In our tests on 11 heavy superconductors it gave 0.4 to 3.4 times the measured transition temperatures, and typically 0.8 times."}, "notes": ["The mesh of phonons stands for a supercell 11 Å wide. The electrons' smearing of 0.4 eV, with which the phonons were calculated, can hide a weak charge-density wave. For the sums over the Fermi surface, the phonons and their coupling were interpolated onto a much denser mesh.", "Our own script gets the gap at 0 K, which is Δ and not 2Δ, from the isotropic transition by Mitrović's fit, the coherence length from that gap, and the penetration depth from λ and the plasma energy, as means over directions for a crystal without defects.", "It's in PBEsol since we don't run r²SCAN's linear response with spin–orbit coupling."], "caution": "Some of these results are doubtful; see the notes after them.", "structure": {"cell": {"a": 6.381, "c": 5.768}, "sites": [["Ru", "4a", 0, 0, 0.25], ["Sn", "8h", 0.1634, 0.6634, 0]], "relaxed_in": "r²SCAN", "starting_structure": "a calculated one from the Materials Project"}, "values": {"electron_phonon_coupling_lambda": 0.6, "lambda_by_the_element_that_moves": {"Ru": 0.28, "Sn": 0.32}, "three_lowest_branches_share_of_lambda_percent": 50, "most_strongly_coupled_share_of_the_zone_that_gives_half_of_lambda_percent": 35, "superconducting_temperature_K": 1.8, "superconducting_temperature_at_other_mu_star_K": {"0.10": 2.7, "0.16": 1.1}, "superconducting_temperature_anisotropic_K": 2.3, "superconducting_temperature_by_mcmillans_formula_K": 2.0, "superconducting_temperature_by_allen_and_dynes_formula_K": 2.1, "superconducting_gap_meV": 0.28, "gap_spread_percent": 110, "london_penetration_depth_nm": 47, "coherence_length_nm": 280, "sommerfeld_coefficient_with_phonon_enhancement_mJ_per_K2_per_mol_of_formula_units": 6.7, "states_of_both_spins_at_fermi_level_per_eV_per_atom": 0.59, "plasma_energy_eV": 5.3, "root_mean_square_fermi_speed_1e6_m_per_s": 0.59, "coupling_weighted_logarithmic_mean_phonon_energy_meV": 11, "coupling_weighted_root_mean_square_phonon_energy_meV": 13, "lambda_times_mean_square_phonon_energy_meV2": 100, "phonon_energy_below_which_half_of_lambda_lies_meV": 9.9, "highest_phonon_energy_meV": 29}, "ground_state": {"method": "r²SCAN", "program": "dft", "energy_above_hull_meV_per_atom": 68, "magnetic_order": "none"}, "notes_on_the_results": {"notes": ["The values aren't for the structure given, but for the one to which it relaxes again in PBEsol without spin–orbit coupling, where its volume is 1.8% smaller.", "The anisotropic transition temperature is from equations that let the gap vary over the Fermi surface, and follow the density of states away from the Fermi level. At a quarter of that temperature, the middle 90% of the states at the Fermi level have gaps of 0.20 to 0.53 meV, a spread of 113% of their mean.", "With an eighth of the points on the mesh for the Fermi surface, λ comes out within 1%, and the transition within 0.1 K. The full mesh's density of states is within 3% of the converged one. The phonons' own mesh wasn't refined. At q = (0.5, 0, 0.5) in the reciprocal axes of the cell that is given, where a distortion would double the primitive cell, the phonons are merely interpolated, so an instability there could be missed."]}, "run_times": {"this_property": ["PBEsol single point, 2 runs (6 atoms): 5 s (72 k-points) and 10 s (768 k-points) on 4 vCPUs (AMD EPYC).", "PBEsol relaxation (6 atoms, 7×7×7 k-mesh, 5 steps): 10 s on 4 vCPUs (AMD EPYC).", "PBEsol+SOC DFPT electron–phonon coupling with its ground state, Boltzmann resistivity and Eliashberg equations (6 atoms, 432 k-points, 16-point q-mesh, 8,192-point fine k- and q-mesh): 4.3 h on 60 vCPUs (Intel Xeon).", "Together these used 260 vCPU-hours."]}}